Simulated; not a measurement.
{"formula": "TiVPt14", "space_group": "P4/mmm", "property": "magnetic ground state among collinear orders", "method": {"name": "r²SCAN", "program": "dft", "known_error": "On metals of V to Ni other than oxides and halides in our tests, it told rightly whether a magnet has a net moment or is an antiferromagnet in 82 of 96, made strong magnets' net moments 14% too large on average, and gave moments to 13 of 22 that have no magnetic order. Its competing phases and elements may have used any of our builds. Put on one zero, their energies agreed within 0.13 meV per atom in nine of ten, but about one magnetic run in fifty ended in another state."}, "notes": ["The moments are spins alone, and a site's is that within a sphere whose radius is about 0.4 of its atom's shortest bond.", "A label such as Pt4 counts that element's sites, in the structure's order.", "The values with spin–orbit coupling rest on a further run, with no atom moved and the spins started along c. All the others leave it out.", "Plain r²SCAN's moments in the antiferromagnetic metals that we tested were about right where the measured ones are large, but 1 to 2 μB too high where those are about 2 μB or less. Plain r²SCAN also gives moments, small or large, to many metals that have no magnetic order."], "caution": "Some of these results are doubtful; see the notes after them.", "structure": {"cell": {"a": 5.521, "c": 7.913}, "sites": [["Ti", "1a", 0, 0, 0], ["V", "1c", 0.5, 0.5, 0], ["Pt", "1b", 0, 0, 0.5], ["Pt", "1d", 0.5, 0.5, 0.5], ["Pt", "2e", 0, 0.5, 0.5], ["Pt", "2f", 0, 0.5, 0], ["Pt", "8r", 0.2508, 0.2508, 0.2403]], "relaxed_in": "r²SCAN", "starting_structure": "a calculated one from the Alexandria database"}, "values": {"magnetic_order": "antiferromagnetic", "kind_of_order_is_decided_in_this_method": true, "net_moment_μB_per_formula_unit": 0.0, "site_moments_μB": {"Ti": [0.04, -0.04], "V": [1.15, -1.15], "Pt4": [0.04, -0.04]}, "with_spin_orbit": {"sizes_of_spin_moments_μB": {"V": 1.17}}, "without_it_on_the_same_k_points": {"sizes_of_spin_moments_μB": {"V": 1.15}}, "list_of_orders": [{"order": "the ground state's order (spins opposed in none of the V–V pairs at 5.53 Å and all at 7.87 Å)", "energy_meV_per_magnetic_atom": -15.2}, {"order": "parallel spins (0.8 μB on V)", "energy_meV_per_magnetic_atom": -13.7}, {"order": "spins opposed in all of the V–V pairs at 5.53 Å and none at 7.87 Å (0.5 μB on V)", "energy_meV_per_magnetic_atom": -2.0}, {"order": "spins opposed in all of the V–V pairs at 5.53 Å and all at 7.87 Å (0.6 μB on V)", "energy_meV_per_magnetic_atom": -1.7}, {"order": "no moments", "energy_meV_per_magnetic_atom": 0}]}, "ground_state": {"method": "r²SCAN", "program": "dft", "energy_above_hull_meV_per_atom": 28}, "notes_on_the_results": {"notes": ["By their coarse meshes of k-points, the list's energies can be several meV off.", "Spins are parallel out to 7.81 Å, and opposed in all of the V–V pairs at 7.91 Å and in all at 9.65 Å. The spins form alternating (001) layers, 7.9 Å apart.", "This is the lowest state found from 14 collinear starts. The list's distances and energies, per V, are from rougher runs with fewer k-points, on the structure relaxed from parallel spins. With the two compared states relaxed and with the full k-points, this state lies 5.9 meV per V below parallel spins."]}}